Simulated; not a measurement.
{"formula": "La2MgCu", "space_group": "P4/mmm", "property": "Bader charges", "method": {"name": "r²SCAN, with Bader's analysis of the density", "program": "our DFT code", "known_error": "In our tests on over 100 crystals, our DFT code's and VASP's mean charges of an element differed by 0.01 e in the median, and by about 0.3 e at most, in perchlorates, where our DFT code's match a calculation with all the electrons."}, "notes": ["A Bader charge is not an oxidation state: in a salt it's usually smaller, and in an alloy it also counts how the atoms share the space.", "Our own script averages the atoms' charges, and gives any maximum of the density on a bond between two like atoms of a non-metal or metalloid to those atoms.", "Electrons between the atoms, as in an electride, count as an atom's unless the density has a maximum there."], "structure": {"cell": {"a": 3.756, "c": 7.864}, "sites": [["La", "2g", 0, 0, 0.2884], ["Mg", "1c", 0.5, 0.5, 0], ["Cu", "1d", 0.5, 0.5, 0.5]], "relaxed_in": "r²SCAN", "starting_structure": "a calculated one from the Alexandria database"}, "values": {"mean_charges_e": {"La": 0.92, "Mg": -0.46, "Cu": -1.39}, "mean_basin_volumes_Å3": {"La": 28.0, "Mg": 29.1, "Cu": 25.8}}, "ground_state": {"method": "r²SCAN", "program": "our DFT code", "energy_above_hull_meV_per_atom": 36, "magnetic_order": "none"}, "run_times": {"this_property": ["Our DFT code, r²SCAN single point with Bader charges (4 atoms, 1,960 k-points): 23 s on 4 vCPUs (AMD EPYC)."]}}